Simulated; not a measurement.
{"formula": "NiMoF6", "space_group": "R-3", "property": "relaxed structure and formation energy", "method": {"name": "r²SCAN+U (U = 2.4 eV on Ni and 2.7 eV on Mo)", "program": "dft", "known_error": "On oxides and halides with a U in our tests, it missed measured formation enthalpies by 0.03 eV per atom and volumes by 1% on average. Its competing phases and elements may have used any of our builds. Put on one zero, their energies agreed within 0.13 meV per atom in nine of ten, but about one magnetic run in fifty ended in another state."}, "notes": ["A learned potential took the relaxation's first steps, and DFT finished it. No distortion of lower symmetry was looked for, except any that an order of spins or orbitals brings, so the crystal may be unstable against one.", "The hull is built from a list of measured and predicted phases of these elements, in the same method. Most of those were relaxed by a learned potential and then loosely by DFT, which in a few left the potential's cell as it was.", "The energies of the metals with a U, and of O₂, F₂ and Cl₂, each have a shift that is fitted to measured formation enthalpies.", "In our tests on fluorides of Cr and Co, the method favoured the metal's higher valence by about 0.2 eV per metal atom, which bears on the energy above the hull.", "The formation energy is relative to Ni's fitted energy, Mo's fitted energy and F₂'s fitted energy.", "Our list of phases has no other structure of this formula, so none was compared.", "The gap in r²SCAN+U may be too narrow, but a U on Mo or W can also open a gap in a crystal that is really a metal.", "r²SCAN+U can choose the wrong magnetic order, or give one to a crystal that really has none."], "caution": "Some of these results are doubtful; see the notes after them.", "structure": {"cell": {"a": 5.046, "c": 14.029}, "sites": [["Ni", "3a", 0, 0, 0], ["Mo", "3b", 0, 0, 0.5], ["F", "18f", 0.0055, 0.3709, 0.2503]], "relaxed_in": "r²SCAN+U (U = 2.4 eV on Ni and 2.7 eV on Mo)", "before_relaxation": {"source": "a guess, made by putting other elements into another crystal's structure, and relaxing or resizing it with learned potentials", "space_group": "R-3", "cell": {"a": 5.045, "c": 13.647}, "sites": [["Ni", "3a", 0, 0, 0], ["Mo", "3b", 0, 0, 0.5], ["F", "18f", 0.0037, 0.3634, 0.2499]]}}, "values": {"formation_energy_eV_per_atom": -2.576, "energy_above_hull_meV_per_atom": 0, "band_gap_eV": 1.95, "gap_is_direct": false, "least_direct_gap_eV": 2.0, "density_g_per_cm3": 4.33, "volume_Å3_per_atom": 12.89, "magnetic_order": "ferrimagnetic", "kind_of_order_is_decided_in_this_method": true, "net_moment_μB_per_formula_unit": 0.0, "dimensions_of_bonding": 3, "is_polar": false, "nearest_neighbours_Å": {"Mo–F": 1.97, "Ni–F": 2.0}, "neighbours": {"Ni": "6 F at 2.00 Å [NiF₆ octahedron]", "Mo": "6 F at 1.97 Å [MoF₆ octahedron]", "F": "1 Mo at 1.97 Å and 1 Ni at 2.00 Å (Mo–F–Ni 141°)"}, "shortest_distances_of_other_pairs_Å": {"Ni–Mo": 3.74}, "lowest_mixture_of_other_formulas": [{"formula": "MoF5", "space_group": "C2/m", "share_of_atoms": 0.375, "formation_energy_eV_per_atom": -2.623, "structure_is_from": "the Materials Project"}, {"formula": "NiF2", "space_group": "P4_2/mnm", "share_of_atoms": 0.375, "formation_energy_eV_per_atom": -2.309, "structure_is_from": "the Materials Project"}, {"formula": "MoF3", "space_group": "R-3c", "share_of_atoms": 0.25, "formation_energy_eV_per_atom": -2.795, "structure_is_from": "the Materials Project"}], "energy_above_that_mixture_meV_per_atom": -28}, "notes_on_the_results": {"notes": ["Through its 6 F, Ni shares corners with 6 Mo. Through its 6 F, Mo shares corners with 6 Ni.", "The relaxed crystal is itself among the listed phases, one built by analogy with a form of NiCrF₆.", "Occupations of the d shells' natural orbitals, out of 1 for each spin, with U = 2.7 eV on Mo and 2.4 eV on Ni: Ni, majority 1.00 × 3, 0.99 × 2 and minority 1.00 × 3, 0.10 × 2; Mo, majority 0.97 × 2, 0.28 × 2, 0.22 and minority 0.27 × 2, 0.18, 0.14 × 2.", "The electrons with a U may settle in several states, and this is the lowest that a search found in this cell.", "The band gap is indirect, from a point near k = (0.16, −0.02, 1.1) to the zone-boundary point k = (0.5, 0, 0.5). Both edges of the gap belong to the spin of the negative moments. The least direct gap within one spin lies at the zone-boundary point k = (0.5, 0, 0.5). Here k is in the reciprocal axes of the conventional cell."]}, "run_times": {"relaxation_and_ground_state": ["The learned potential PET-OMat, first guess at the structure, which DFT may not use (8 atoms): 8 s on 4 vCPUs (AMD EPYC).", "r²SCAN+U single point, 2 runs (8 atoms): 7 s (4×4×4 k-mesh, light settings) and 13 s (98 k-points, spin-polarised) on 4 vCPUs (AMD EPYC).", "r²SCAN+U search for the lowest filling of the orbitals, 2 runs (8 atoms, spin-polarised, light settings): 5 s (25 k-points) and 27 s (3×3×3 k-mesh) on 4 vCPUs (AMD EPYC).", "r²SCAN+U single point, 11 runs (spin-polarised): from 8 s (8 atoms, 4×4×4 k-mesh, light settings) to 26 s (8 atoms, 432 k-points) on 4 vCPUs (AMD EPYC), summing to 2.6 min.", "r²SCAN+U single point, 2 runs (32 atoms, 16 k-points, spin-polarised, light settings): 10 to 18 s each on 16 vCPUs (AMD EPYC).", "r²SCAN+U relaxation (8 atoms, 98 k-points, spin-polarised, 7 steps): 19 s on 4 vCPUs (AMD EPYC).", "r²SCAN+U single point with band energies, 2 runs (8 atoms, 432 k-points, spin-polarised): 6 s (bands at 38 k-points) and 8 s (bands at 93 k-points) on 16 vCPUs (AMD EPYC).", "r²SCAN+U single point with band energies (8 atoms, 432 k-points, bands at 15 k-points, spin-polarised): 20 s on 4 vCPUs (AMD EPYC).", "Together these used 28 vCPU-minutes."]}}